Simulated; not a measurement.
{"formula": "Hf6ZrIn", "space_group": "Amm2", "property": "orbital make-up of the electronic states", "method": {"name": "r²SCAN, with Löwdin's projections of the states", "program": "our DFT code", "known_error": "In our tests on 61 crystals, our DFT code and VASP agreed within 0.05 eV on a centre and 1 point on a share nine times in ten, but another choice of orbitals often changes a share by 10 to 60% of itself, and typically moves a centre by 0.1 eV, or by 0.3 for an early metal's d and 0.7 for a metal's p."}, "notes": ["Our DFT code projects the states on free atoms' orbitals, made orthogonal by Löwdin's method, and our own script averages over energy, so counts and shares are approximate.", "A shell's centre is the mean energy of the middle 80% of its filled states, over all its element's atoms, and its marks are the means around their 10% and 90% points. Its count includes its share of the bonds, so a formally empty shell has one too.", "Energies are from the Fermi level, and states are counted down to −17 eV. A shell may have gaps between its marks, so its centre is a mean and needn't be a level. Weight in a distant band can pull a mark far out, and the centre too.", "Densities of states are of both spins, and are converged to about 5%, except beside narrow peaks and in dips. Those at the Fermi level are averaged over about 0.1 eV, so beside a steep edge they take in its tail.", "The rest of the states lies in shells that aren't named, such as most elements' outer s, or in no orbital, as between the atoms. Most metals' empty p shells aren't projected on, so their neighbours' counts and shares take in part of that weight.", "These states are calculated without spin–orbit coupling, which would split Hf 5d and In 5p."], "structure": {"cell": {"a": 4.306, "b": 9.058, "c": 9.114}, "sites": [["Hf", "2a", 0, 0, 0], ["Hf", "2b", 0.5, 0, 0.2422], ["Hf", "4d", 0, 0.2476, 0.2445], ["Hf", "4e", 0.5, 0.248, 0.9966], ["Zr", "2a", 0, 0, 0.4926], ["In", "2b", 0.5, 0, 0.7459]], "relaxed_in": "r²SCAN", "starting_structure": "a calculated one from the Alexandria database"}, "values": {"filled_shells": {"Hf 5d": {"electrons_per_atom": 3.0, "centre_eV": -1.51, "lower_mark_eV": -3.5, "upper_mark_eV": -0.3}, "Zr 4d": {"electrons_per_atom": 3.1, "centre_eV": -1.44, "lower_mark_eV": -3.4, "upper_mark_eV": -0.3}, "In 5s": {"electrons_per_atom": 1.1, "centre_eV": -6.32, "lower_mark_eV": -7.5, "upper_mark_eV": -3.7}, "In 5p": {"electrons_per_atom": 2.6, "centre_eV": -2.44, "lower_mark_eV": -4.8, "upper_mark_eV": -0.5}}, "states_at_the_fermi_level_per_eV_per_atom": 0.81, "mean_states_per_eV_per_atom_in_ranges_from_the_fermi_level": {"−1.5 to 0 eV": 1.1, "−0.3 to 0 eV": 1.1, "0 to 0.3 eV": 0.93, "0 to 1.5 eV": 0.91}, "shares_at_the_fermi_level_percent": {"Hf 5d": 72, "Zr 4d": 11, "In 5p": 4, "the rest": 13}, "states_at_the_fermi_level_per_eV_per_atom_of_its_element": {"Hf 5d": 0.78, "Zr 4d": 0.73, "In 5s": 0.012, "In 5p": 0.27}}, "ground_state": {"method": "r²SCAN", "program": "our DFT code", "energy_above_hull_meV_per_atom": 44, "magnetic_order": "none"}, "notes_on_the_results": {"notes": ["Within 1.5 eV of the Fermi level the density of states, per eV and atom and averaged over about 0.1 eV, is highest (1.33) at −0.85 eV. It stays above half of that from −2.38 to +1.28 eV, which reaches beyond those 1.5 eV. Within 1.5 eV of the Fermi level it is lowest (0.58) at +1.40 eV."]}, "run_times": {"this_property": ["Our DFT code, r²SCAN single point with density of states (8 atoms, 288 k-points, 1,500-point k-mesh for the density of states): 43 s on 16 vCPUs (AMD EPYC)."]}}